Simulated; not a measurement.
{"formula": "CaIr3Si7", "space_group": "R-3c", "property": "dilute substitutional solute", "of": {"solute": "Mn"}, "method": {"name": "r²SCAN supercell, relaxed in a fixed cell and corrected for its strain", "program": "dft", "known_error": "In pure non-magnetic metals, plain r²SCAN missed 22 measured heats of solution by 0.13 eV on average and up to 0.5, 32 changes of volume by 0.6 Å³ and up to 3.8, with transition metals' the worst, and 18 bindings with a vacancy by 0.07 eV and up to 0.2, and all three heats at saturation were 0.3 to 0.7 eV too high; no compound was checked."}, "notes": ["One atom of Mn took the place of one of Ca or Ir or Si in a supercell of 88 atoms that repeats every 11.0 Å, and the atoms were relaxed in the fixed cell. Each of four unlike sites was calculated.", "An element's sites are numbered in the order in which the structure lists them.", "The values leave out spin–orbit coupling."], "structure": {"cell": {"a": 7.601, "c": 20.002}, "sites": [["Ca", "6b", 0, 0, 0], ["Ir", "18e", 0.3206, 0, 0.25], ["Si", "6a", 0, 0, 0.25], ["Si", "36f", 0.0129, 0.2016, 0.1372]], "relaxed_in": "r²SCAN", "starting_structure": "a calculated one from the Materials Project"}, "values": {"replaces": "Ca", "heat_of_solution_from_its_element_eV": 0.09, "chemical_potential_of_the_replaced_atom_for_that_heat_from_its_element_eV": -2.0, "heat_of_solution_at_saturation_eV": 0.8, "change_of_volume_Å3_per_solute_atom": -6.1, "solute_moment_μB": 4.2}, "ground_state": {"method": "r²SCAN", "program": "dft", "energy_above_hull_meV_per_atom": 0, "magnetic_order": "none"}, "notes_on_the_results": {"notes": ["Its heat of solution on Ca is 0.09 eV, counted from antiferromagnetic δ-Mn (space group Im-3m, lower in r²SCAN than its usual form). That is for the growth of the host that favours the solute most, with a chemical potential, counted from the element at 0 K, of −2.00 eV for Ca, in equilibrium with elemental Si and solid Ir₃Si₅ from the Materials Project. The heat would be 0.22 eV on Ir, 0.73 eV on Si2 and 1.13 eV on Si1, in the growth that favours each. So those differences needn't be site preferences. The Mn prefers the site of Ca to that of Ir by 0.36 eV where the host is grown poorest in Ca, the site of Ir to that of Ca by 0.54 eV where it is poorest in Ir, and the site of Ca to that of Ir by 0.31 eV where it is poorest in Si. At saturation the heat on Ca is 0.80 eV, with chemical potentials, counted from the elements at 0 K, of −0.71 eV for Mn and −2.00 eV for Ca, in equilibrium with elemental Si, solid Ir₃Si₅ from the Materials Project and solid Mn₄Si₇ from our own calculations. That heat depends on how stable solid Mn₄Si₇ really is, for which only a predicted structure was used. The higher the heat at saturation, the less dissolves.", "With the Mn on Ca, relaxing moves the nearest atoms: 6 Ir by 0.08 Å inwards; 12 Si by 0.01 Å outwards on average. The Mn stays on the site, and as nearest neighbours has 6 Ir at 3.00 Å and 12 Si at 3.11 to 3.21 Å. By the cell's stress and the host's bulk modulus, each atom of Mn would shrink the crystal by 6.1 Å³, or 41% of a mean atom's volume. For the fixed cell's strain, 0.01 eV has been taken off its energy there. The Mn has a moment of 4.19 μB. A real solute's may fluctuate or be screened, which this calculation can't show, and its size and heat depend on it. The cell has a net moment of 3.10 μB, along the solute's.", "On Ir the Mn would change the volume by +0.0 Å³, has a moment of 2.48 μB, and has 7 Si at 2.39 to 2.54 Å. On Si2 it would change the volume by +2.7 Å³, has a moment of 3.65 μB, and has 3 Ir at 2.56 to 2.59 Å and 5 Si at 2.59 to 2.93 Å. On Si1 it would change the volume by +3.9 Å³, has a moment of 3.60 μB, and has 3 Ir at 2.56 Å and 6 Si at 2.66 Å.", "No site between the atoms was calculated. Each cell was relaxed again after the Mn had been pushed 0.3 Å off its place, so that no symmetry could hold it. That gained no more than 0.02 eV. A lower form may still have been missed. Zero-point motion and the entropy of vibrations are left out."]}, "run_times": {"this_property": ["Choice of a supercell: 3 s on 16 vCPUs (AMD EPYC).", "r²SCAN single point, 11 runs: from 10 s (22 atoms, 432 k-points) to 10 min (88 atoms, 108 k-points, spin-polarised) on 16 vCPUs (AMD EPYC), summing to 31 min.", "r²SCAN relaxation in a fixed cell, 16 runs (88 atoms, 3×3×3 k-mesh): from 33 s (4 steps) to 7.2 min (spin-polarised, 6 steps) on 16 vCPUs (AMD EPYC), summing to 49 min.", "Together these used 22 vCPU-hours.", "Its runs, timed or not, include those on the perfect crystal, but not any shared ones behind its elements' energies and its competing phases."]}}